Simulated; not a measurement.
{"formula": "C14H14O4", "space_group": "P-1", "property": "electric field gradients and quadrupole couplings", "method": {"name": "r²SCAN+rVV10", "program": "dft", "known_error": "In our tests on 74 crystals, 83 quadrupole couplings of various elements lay typically 10% from the measured ones, and within 25% four times in five, though small ones can be far off."}, "notes": ["The gradients are for atoms at rest. Vzz is the tensor's principal value of largest size. A coupling is the size of eQVzz/h, for the isotope's tabulated quadrupole moment Q (Stone, IAEA, INDC(NDS)-0833, 2021). A site's number counts its element's sites in the structure's order.", "Our tests had no ²H. Where water or a CH₃, NH₃ or NH₄ group turns, a measured coupling is an average, and can be far smaller.", "The remaining notes are on the crystal's structure and ground state.", "In a crystal of molecules, the gap in r²SCAN+rVV10 was typically 35 to 45% narrower than by G₀W₀ in our tests."], "caution": "Some of these results are doubtful; see the notes after them.", "structure": {"cell": {"a": 6.669, "b": 7.405, "c": 10.99, "alpha": 83.33, "beta": 84.52, "gamma": 79.17}, "sites": [["C", "2i", 0.1217, 0.2651, 0.2424], ["C", "2i", 0.1626, 0.9059, 0.3941], ["C", "2i", 0.1787, 0.1439, 0.1395], ["C", "2i", 0.187, 0.2317, 0.0228], ["C", "2i", 0.226, 0.8324, 0.2728], ["C", "2i", 0.2271, 0.9448, 0.1565], ["C", "2i", 0.2401, 0.1371, 0.9161], ["C", "2i", 0.2484, 0.235, 0.7989], ["C", "2i", 0.2655, 0.4163, 0.5632], ["C", "2i", 0.2819, 0.8483, 0.05], ["C", "2i", 0.2877, 0.9409, 0.9301], ["C", "2i", 0.3051, 0.1385, 0.6968], ["C", "2i", 0.3425, 0.8463, 0.8224], ["C", "2i", 0.3512, 0.9444, 0.7081], ["H", "2i", -0.0189, 0.2398, 0.2955], ["H", "2i", 0.0075, 0.9848, 0.3944], ["H", "2i", 0.097, 0.4092, 0.2042], ["H", "2i", 0.1051, 0.4588, 0.5958], ["H", "2i", 0.1532, 0.3815, 0.0105], ["H", "2i", 0.1674, 0.7887, 0.4642], ["H", "2i", 0.2422, 0.2468, 0.3057], ["H", "2i", 0.2169, 0.3843, 0.7913], ["H", "2i", 0.2624, 0.9964, 0.4163], ["H", "2i", 0.2864, 0.4551, 0.4649], ["H", "2i", 0.3198, 0.6277, 0.1597], ["H", "2i", 0.3631, 0.4814, 0.6126], ["H", "2i", 0.382, 0.6124, 0.9145], ["H", "2i", 0.3962, 0.872, 0.6267], ["O", "2i", 0.278, 0.6584, 0.2772], ["O", "2i", 0.3218, 0.2195, 0.5802], ["O", "2i", 0.3306, 0.6648, 0.0616], ["O", "2i", 0.387, 0.6608, 0.8275]], "relaxed_in": "r²SCAN+rVV10", "starting_structure": "a measured one from the Crystallography Open Database"}, "values": {"sites": {"C1": {"Vzz_1e21_V_per_m2": 0.89, "asymmetry": 0.6}, "C2": {"Vzz_1e21_V_per_m2": 0.88, "asymmetry": 0.5}, "C3": {"Vzz_1e21_V_per_m2": 3.01, "asymmetry": 0.49}, "C4": {"Vzz_1e21_V_per_m2": 1.66, "asymmetry": 0.45}, "C5": {"Vzz_1e21_V_per_m2": 4.63, "asymmetry": 0.47}, "C6": {"Vzz_1e21_V_per_m2": 0.37, "asymmetry": 0.93}, "C7": {"Vzz_1e21_V_per_m2": 3.35, "asymmetry": 0.16}, "C8": {"Vzz_1e21_V_per_m2": 1.0, "asymmetry": 0.13}, "C9": {"Vzz_1e21_V_per_m2": 4.68, "asymmetry": 0.12}, "C10": {"Vzz_1e21_V_per_m2": -3.54, "asymmetry": 0.53}, "C11": {"Vzz_1e21_V_per_m2": 0.85, "asymmetry": 0.78}, "C12": {"Vzz_1e21_V_per_m2": -3.7, "asymmetry": 0.04}, "C13": {"Vzz_1e21_V_per_m2": -3.49, "asymmetry": 0.21}, "C14": {"Vzz_1e21_V_per_m2": 0.74, "asymmetry": 0.64}, "H1": {"Vzz_1e21_V_per_m2": 2.81, "asymmetry": 0.03, "isotope": "2H", "quadrupole_coupling_size_MHz": 0.194, "highest_NQR_line_MHz": 0.147}, "H2": {"Vzz_1e21_V_per_m2": 2.83, "asymmetry": 0.03, "isotope": "2H", "quadrupole_coupling_size_MHz": 0.196, "highest_NQR_line_MHz": 0.148}, "H3": {"Vzz_1e21_V_per_m2": 2.82, "asymmetry": 0.04, "isotope": "2H", "quadrupole_coupling_size_MHz": 0.195, "highest_NQR_line_MHz": 0.148}, "H4": {"Vzz_1e21_V_per_m2": 2.67, "asymmetry": 0.09, "isotope": "2H", "quadrupole_coupling_size_MHz": 0.184, "highest_NQR_line_MHz": 0.142}, "H5": {"Vzz_1e21_V_per_m2": 2.87, "asymmetry": 0.1, "isotope": "2H", "quadrupole_coupling_size_MHz": 0.198, "highest_NQR_line_MHz": 0.154}, "H6": {"Vzz_1e21_V_per_m2": 2.84, "asymmetry": 0.04, "isotope": "2H", "quadrupole_coupling_size_MHz": 0.196, "highest_NQR_line_MHz": 0.149}, "H7": {"Vzz_1e21_V_per_m2": 2.81, "asymmetry": 0.03, "isotope": "2H", "quadrupole_coupling_size_MHz": 0.194, "highest_NQR_line_MHz": 0.147}, "H8": {"Vzz_1e21_V_per_m2": 2.91, "asymmetry": 0.12, "isotope": "2H", "quadrupole_coupling_size_MHz": 0.201, "highest_NQR_line_MHz": 0.157}, "H9": {"Vzz_1e21_V_per_m2": 2.78, "asymmetry": 0.03, "isotope": "2H", "quadrupole_coupling_size_MHz": 0.192, "highest_NQR_line_MHz": 0.146}, "H10": {"Vzz_1e21_V_per_m2": 2.67, "asymmetry": 0.09, "isotope": "2H", "quadrupole_coupling_size_MHz": 0.184, "highest_NQR_line_MHz": 0.143}, "H11": {"Vzz_1e21_V_per_m2": 0.99, "asymmetry": 0.5, "isotope": "2H", "quadrupole_coupling_size_MHz": 0.069, "highest_NQR_line_MHz": 0.06}, "H12": {"Vzz_1e21_V_per_m2": 2.64, "asymmetry": 0.08, "isotope": "2H", "quadrupole_coupling_size_MHz": 0.182, "highest_NQR_line_MHz": 0.141}, "H13": {"Vzz_1e21_V_per_m2": 3.3, "asymmetry": 0.16, "isotope": "2H", "quadrupole_coupling_size_MHz": 0.228, "highest_NQR_line_MHz": 0.18}, "H14": {"Vzz_1e21_V_per_m2": 2.89, "asymmetry": 0.08, "isotope": "2H", "quadrupole_coupling_size_MHz": 0.199, "highest_NQR_line_MHz": 0.154}, "O1": {"Vzz_1e21_V_per_m2": -12.9, "asymmetry": 0.4, "Vzz_axis": "at 87° to its shortest bond (to C)", "isotope": "17O", "quadrupole_coupling_size_MHz": 7.97, "highest_NQR_line_MHz": 2.32}, "O2": {"Vzz_1e21_V_per_m2": 16.9, "asymmetry": 0.68, "Vzz_axis": "at 31° to its shortest bond (to C)", "isotope": "17O", "quadrupole_coupling_size_MHz": 10.4, "highest_NQR_line_MHz": 2.91}, "O3": {"Vzz_1e21_V_per_m2": 12.2, "asymmetry": 0.2, "Vzz_axis": "towards a neighbouring C", "isotope": "17O", "quadrupole_coupling_size_MHz": 7.56, "highest_NQR_line_MHz": 2.25}, "O4": {"Vzz_1e21_V_per_m2": 14.3, "asymmetry": 0.6, "Vzz_axis": "at 50° to the line to its nearest atom, an H", "isotope": "17O", "quadrupole_coupling_size_MHz": 8.84, "highest_NQR_line_MHz": 2.5}}}, "ground_state": {"method": "r²SCAN+rVV10", "program": "dft", "energy_above_hull_meV_per_atom": 174, "magnetic_order": "none"}, "notes_on_the_results": {"notes": ["By Löwdin's projections, O1's p orbital along the axis of Vzz holds 1.78 electrons, and the two across it 1.49 each on average; O2's p orbital along the axis of Vzz holds 1.25 electrons, and the two across it 1.73 each on average; O4's p orbital along the axis of Vzz holds 1.34 electrons, and the two across it 1.75 each on average. These counts move charge from anions to cations, so they compare only between sites with like neighbours, and to about 0.03 electron. In our tests such counts followed large changes of a gradient, but not always those of about 10%.", "Where the asymmetry is near 1, Vzz's sign and axis say little.", "The remaining notes are on the crystal's structure and ground state.", "Its volume ends 7% smaller than in the measured structure from which it began. The calculation leaves out thermal and zero-point expansion."]}, "run_times": {"this_property": ["r²SCAN+rVV10 single point with electric field gradients (64 atoms, 80 k-points): 30 s on 16 vCPUs (Intel Xeon).", "r²SCAN+rVV10 single point (64 atoms, 80 k-points): 46 s on 16 vCPUs (Intel Xeon).", "Together these used 20 vCPU-minutes."]}}